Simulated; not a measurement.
{"formula": "Sc2HfNi4Si4", "space_group": "Immm", "property": "orbital make-up of the electronic states", "method": {"name": "r²SCAN, with Löwdin's projections of the states", "program": "our DFT code", "known_error": "In our tests on 61 crystals, our DFT code and VASP agreed within 0.05 eV on a centre and 1 point on a share nine times in ten, but another choice of orbitals often changes a share by 10 to 60% of itself, and typically moves a centre by 0.1 eV, or by 0.3 for an early metal's d and 0.7 for a metal's p."}, "notes": ["Our DFT code projects the states on free atoms' orbitals, made orthogonal by Löwdin's method, and our own script averages over energy, so counts and shares are approximate.", "A shell's centre is the mean energy of the middle 80% of its filled states, over all its element's atoms, and its marks are the means around their 10% and 90% points. Its count includes its share of the bonds, so a formally empty shell has one too.", "Energies are from the Fermi level, and states are counted down to −12 eV, or −17 for Sc 3d, Hf 5d and Si 3p. A shell may have gaps between its marks, so its centre is a mean and needn't be a level. Weight in a distant band can pull a mark far out, and the centre too.", "Densities of states are of both spins, and are converged to about 5%, except beside narrow peaks and in dips. Those at the Fermi level are averaged over about 0.1 eV, so beside a steep edge they take in its tail.", "The rest of the states lies in shells that aren't named, such as most elements' outer s, or in no orbital, as between the atoms. Most metals' empty p shells aren't projected on, so their neighbours' counts and shares take in part of that weight.", "The d shell of Sc is wide enough to take in part of the neighbours' states, so its weight in the filled states and at the Fermi level can be too high.", "These states are calculated without spin–orbit coupling, which would split Hf 5d."], "structure": {"cell": {"a": 3.816, "b": 6.388, "c": 12.574}, "sites": [["Sc", "4i", 0, 0, 0.3739], ["Hf", "2b", 0, 0.5, 0.5], ["Ni", "8l", 0, 0.1966, 0.1771], ["Si", "4g", 0, 0.3049, 0], ["Si", "4j", 0.5, 0, 0.2181]], "relaxed_in": "r²SCAN", "starting_structure": "a calculated one from the Open Quantum Materials Database"}, "values": {"filled_shells": {"Sc 3d": {"electrons_per_atom": 2.0, "centre_eV": -2.43, "lower_mark_eV": -6.9, "upper_mark_eV": -0.4}, "Hf 5d": {"electrons_per_atom": 3.3, "centre_eV": -2.64, "lower_mark_eV": -7.0, "upper_mark_eV": -0.4}, "Ni 3d": {"electrons_per_atom": 8.9, "centre_eV": -2.34, "lower_mark_eV": -3.9, "upper_mark_eV": -1.0}, "Si 3p": {"electrons_per_atom": 3.2, "centre_eV": -3.52, "lower_mark_eV": -6.1, "upper_mark_eV": -0.9}}, "states_at_the_fermi_level_per_eV_per_atom": 0.59, "mean_states_per_eV_per_atom_in_ranges_from_the_fermi_level": {"−1.5 to 0 eV": 0.75, "−0.3 to 0 eV": 0.54, "0 to 0.3 eV": 0.46, "0 to 1.5 eV": 0.37}, "shares_at_the_fermi_level_percent": {"Ni 3d": 43, "Si 3p": 19, "Sc 3d": 17, "Hf 5d": 15, "the rest": 7}, "states_at_the_fermi_level_per_eV_per_atom_of_its_element": {"Sc 3d": 0.55, "Hf 5d": 0.94, "Ni 3d": 0.69, "Si 3p": 0.3}}, "ground_state": {"method": "r²SCAN", "program": "our DFT code", "energy_above_hull_meV_per_atom": 15, "magnetic_order": "none"}, "notes_on_the_results": {"notes": ["Within 1.5 eV of the Fermi level the density of states, per eV and atom and averaged over about 0.1 eV, is highest (1.13) at −1.40 eV. Within 1.5 eV of the Fermi level it is lowest (0.23) at +0.35 eV."]}, "run_times": {"this_property": ["Our DFT code, r²SCAN single point with density of states (11 atoms, 10×10×10 k-mesh, 18×18×18 k-mesh for the density of states): 59 s on 16 vCPUs (AMD EPYC)."]}}